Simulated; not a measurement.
{"formula": "BaSrPdZn", "space_group": "R3m", "property": "one free layer's structure and bands, and the energy to peel it off the crystal", "method": {"name": "r²SCAN+rVV10", "program": "dft", "known_error": "Layers with moments or a Hubbard U are all but untested against measurement, and in our tests of r²SCAN+rVV10 on others its exfoliation energies lay within the wide scatter of measurements for three crystals and 35% under the one measurement for a fourth, and of gapless layers only graphene has been compared, whose work function it put 0.3 eV too low."}, "notes": ["The layer is polar, so its work functions are for its lower face and then its upper one, by the heights in its structure.", "The layer's values leave out spin–orbit coupling.", "r²SCAN can give a metal moments that the real one lacks, so the layer's may be false, and so may the bands that it has with them.", "The layer was relaxed with about 14 Å of vacuum between its images, keeping its symmetry, and wasn't tested for distortions or unstable vibrations. Its cell is converged to about 0.3% by its stress, with any steps made between relaxations in fixed cells.", "The space group and the ground state are the bulk crystal's, as are the sizes of the errors in the later notes, though their warnings about the method hold for the layer too."], "caution": "Some of these results are doubtful; see the notes after them.", "structure": {"free_layer": {"layer_group_in_its_standard_setting": "p3m1", "cell": {"a": 4.461, "b": 4.461, "gamma": 120.0}, "columns": ["element", "x", "y", "height_Å"], "atoms": [["Ba", 0.0, 0.0, -2.049], ["Sr", 0.0, 0.0, 2.049], ["Pd", 0.3333, 0.6667, 0.129], ["Zn", 0.6667, 0.3333, 0.101]], "relaxed_in": "r²SCAN+rVV10"}, "bulk_crystal": {"cell": {"a": 4.461, "c": 24.303}, "sites": [["Ba", "3a", 0, 0, 0], ["Sr", "3a", 0, 0, 0.1708], ["Pd", "3a", 0, 0, 0.4221], ["Zn", "3a", 0, 0, 0.7564]], "relaxed_in": "r²SCAN+rVV10", "starting_structure": "a calculated one from the Alexandria database"}}, "values": {"exfoliation_energy_meV_per_Å2": 40.7, "exfoliation_energy_meV_per_atom": 175, "exfoliation_energy_from_a_better_stacking_meV_per_Å2": 41.1, "layer_band_gap_eV": 0.0, "layer_states_at_fermi_level_per_eV_per_atom": 0.78, "layer_work_function_eV": [2.82, 2.92], "layer_step_in_vacuum_level_eV": 0.1, "layer_magnetic_order": "ferromagnetic", "layer_net_moment_μB_per_formula_unit": 0.26, "layer_thickness_between_outermost_nuclei_Å": 4.1, "layer_strain_when_freed_percent": 0.0, "layer_spacing_in_the_crystal_Å": 8.1, "shortest_contact_between_layers_Å": 4.72}, "ground_state": {"method": "r²SCAN+rVV10", "program": "dft", "energy_above_hull_meV_per_atom": 0, "magnetic_order": "none"}, "notes_on_the_results": {"notes": ["Those differ slightly, which adds to the error of any difference between the runs, and can by itself fail a check.", "By an estimate from runs of rigid layers, the crystal would gain 0.4 meV/Å² by sliding its layers to another stacking.", "Unlike the crystal, the free layer has moments, from a start with parallel spins, which alone was tried.", "The shortest contact between the crystal's layers is Ba–Sr, which may be partly a chemical bond, unlike those in the van der Waals crystals of our tests."]}, "run_times": {"this_property": ["r²SCAN+rVV10 single point, 3 runs (4 atoms, 1,352 k-points): 44 to 67 s each on 4 vCPUs (AMD EPYC), summing to 2.9 min.", "r²SCAN+rVV10 single point (4 atoms, 1,352 k-points): 25 s on 16 vCPUs (AMD EPYC).", "r²SCAN+rVV10 single point, 4 runs (4 atoms, 169 k-points, cell with vacuum): from 23 s to 1.9 min (spin-polarised) on 4 vCPUs (AMD EPYC), summing to 5.4 min.", "r²SCAN+rVV10 relaxation in a fixed cell, 2 runs (4 atoms, 169 k-points, spin-polarised, cell with vacuum): 52 s (3 steps) and 68 s (4 steps) on 16 vCPUs (AMD EPYC).", "r²SCAN+rVV10 single point with band energies (4 atoms, 169 k-points, bands at 111 k-points, spin-polarised, cell with vacuum): 39 s on 16 vCPUs (AMD EPYC).", "Together these used 82 vCPU-minutes."]}}